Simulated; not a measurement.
{"formula": "DyOF", "space_group": "R-3m", "property": "point defect", "of": {"defect": "Tm on Dy's site"}, "method": {"name": "HSE06 supercell at one k-point, with the atoms held where r²SCAN left them after a search in PBEsol, and corrected for its size, with the 4f electrons of Tm held in the core, as many as Tm³⁺ has", "program": "VASP 6.6.1, with our DFT code for the band gap and the permittivities, and pydefect 0.10.1 for the correction", "known_error": "This sort of defect wasn't checked systematically, but donors' levels deeper than 0.1 eV were 0.3 eV from measured ones on average, and anion vacancies' 0.5 eV; any level at which the 4f shell of Tm gains or loses an electron is missing, and so is any charge that needs one."}, "notes": ["Charges from +2 to −2 were calculated, in a supercell of 66 atoms whose images lie 10.0 Å apart. There, at one mean-value k-point, away from Γ, VASP relaxed 15 defect structures with PBEsol, and then, with r²SCAN, the best at each charge that the defect held. A relaxation stops, often at its first step in the second functional, once it is predicted to gain under 4 meV more in the first or 8 meV in the second, and that gain is counted. One that runs out of steps may have up to 50 meV left. The size correction (after Kumagai and Oba) uses a static permittivity of 11.8 to 12.5 by axis.", "An electron that might trap itself beside it wasn't sought.", "The remaining notes are on the crystal's structure and ground state.", "Dy is calculated as trivalent, with its 4f electrons held in the core, so their moment and levels are left out. Its PAW file is pslibrary's, regenerated with an added f projector that was set by agreement with VASP.", "The gap in r²SCAN is usually too narrow, but the 4f levels that are left out, above all Pr's and Tb's, can really lie inside a wide gap, and make the real one narrower still."], "caution": "Some of these results are doubtful; see the notes after them.", "structure": {"cell": {"a": 3.789, "c": 18.845}, "sites": [["Dy", "6c", 0, 0, 0.2417], ["O", "6c", 0, 0, 0.1213], ["F", "6c", 0, 0, 0.3696]], "relaxed_in": "r²SCAN", "starting_structure": "a calculated one from the Materials Project"}, "values": {"stable_charges": null, "transition_levels": null}, "ground_state": {"method": "r²SCAN", "program": "our DFT code", "energy_above_hull_meV_per_atom": 0, "magnetic_order_without_4f_moments": "none"}, "notes_on_the_results": {"notes": ["VASP then ran HSE06 on four of the defect's structures and on the perfect cell, with the atoms held. Those are the states that were stable in r²SCAN or might become so, and the hybrid hasn't tested any other charge. The valence-band top is the perfect cell's highest level, moved by r²SCAN's step from its k-point to the true top, and the gap of 6.7 eV is HSE06's by our DFT code. The 4f electrons of Dy are held in the core, so any band edge, level or trapping that they would bring is left out.", "Its levels in HSE06 aren't settled, since the study in r²SCAN, with self-interaction taken out, traps a hole on it, and the hybrid binds it less than that study does, and by under 0.6 eV if at all, on a structure from that study.", "Counting from the valence-band top, the study from r²SCAN's energies, in the same gap, has (+1/0) at 1.00 eV; (0/−2) at 6.19 eV. That study's energy at a charge of +1 isn't plain r²SCAN's, whose self-interaction tends to spread a carrier. The trapped hole's energy is taken from its orbital, as calculated in the same structure without that carrier. Not all of that study's levels are settled.", "These further numbers aren't settled. By HSE06's own states, at +1, 0, −1 and −2, (+1/0) lies 0.46 eV above the valence-band top, and (0/−2) lies 0.46 eV below the conduction-band bottom."]}, "run_times": {"this_property": ["Our DFT code, r²SCAN single point (6 atoms, 108 k-points): 5 s on 4 vCPUs (Intel Xeon).", "Our DFT code, HSE06 single point with band energies (6 atoms, 64 k-points, bands at 2 k-points): 18 s on 16 vCPUs (AMD EPYC).", "Our DFT code, r²SCAN single point with band energies (6 atoms, 256 k-points, bands at 4 k-points): 9 s on 4 vCPUs (AMD EPYC).", "Our DFT code, r²SCAN DFPT Γ-point phonons, permittivity and Born charges with their ground state (6 atoms, 108 k-points): 36 s on 4 vCPUs (AMD EPYC 9R45).", "pydefect, finite-size charge corrections, 22 runs: 2 to 4 s each on 4 vCPUs, summing to 52 s.", "Its runs, timed or not, include those on the perfect crystal, and the semilocal search for the defect's structures."]}}